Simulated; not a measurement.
{"formula": "TlReF6", "space_group": "R-3m", "property": "relaxed structure and formation energy", "method": {"name": "r²SCAN", "program": "our DFT code", "known_error": "On oxides and halides in our tests, it missed measured formation enthalpies by 0.07 eV per atom and volumes by 1% on average. Its competing phases and elements may have used any of our builds. Put on one zero, their energies agreed within 0.13 meV per atom in nine of ten, but about one magnetic run in fifty ended in another state."}, "notes": ["A learned potential took the relaxation's first steps, and DFT finished it. No distortion of lower symmetry was looked for, except any that an order of spins or orbitals brings, so the crystal may be unstable against one.", "The values with spin–orbit coupling rest on a further run, with no atom moved and the spins started along c. All the others leave it out. In our tests on six compounds, our DFT code and VASP differed by 0.01 eV per atom on average in the coupling's effect on the formation energy.", "The hull is built from a list of measured and predicted phases of these elements, in the same method. Most of those were relaxed by a learned potential and then loosely by DFT, which in a few left the potential's cell as it was.", "In our tests the cohesive energies of 22 transition metals missed by 0.4 eV per atom on average, and a compound carries its elements' errors in proportion.", "Without spin–orbit coupling, which lowers free atoms of Tl, Pb, Bi and Po, the cohesive energy is too high.", "The formation energy is relative to hcp Tl, hcp Re and F₂ molecules.", "With spin–orbit coupling a gap in r²SCAN is usually too narrow, so it needn't be nearer the real one than the gap without.", "The magnetic orders were compared without spin–orbit coupling, which is strong on Re, and can change which is lowest.", "r²SCAN can choose the wrong magnetic order, or give one to a crystal that really has none."], "caution": "Some of these results are doubtful; see the notes after them.", "values": {"formation_energy_eV_per_atom": -2.303, "energy_above_hull_meV_per_atom": 23, "cohesive_energy_eV_per_atom": 4.17, "band_gap_eV": 0.36, "gap_is_direct": false, "least_direct_gap_eV": 0.52, "density_g_per_cm3": 6.16, "volume_Å3_per_atom": 17.0, "magnetic_order": "ferromagnetic", "kind_of_order_is_decided_in_this_method": false, "net_moment_μB_per_formula_unit": 2.0, "formation_energy_with_spin_orbit_eV_per_atom": -2.264, "band_gap_with_spin_orbit_eV": 0.0, "dimensions_of_bonding": 3, "is_polar": false, "nearest_neighbours_Å": {"Re–F": 1.89, "Tl–F": 3.11}, "neighbours": {"Tl": "12 F at 3.11 Å", "Re": "6 F at 1.89 Å [ReF₆ octahedron]", "F": "1 Re at 1.89 Å and 2 Tl at 3.11 Å"}, "lowest_mixture_of_other_formulas": [{"formula": "Tl2ReF6", "space_group": "P-3m1", "share_of_atoms": 0.562, "formation_energy_eV_per_atom": -2.245, "structure_is_from": "OQMD"}, {"formula": "ReF6", "space_group": "Pnma", "share_of_atoms": 0.438, "formation_energy_eV_per_atom": -2.344, "structure_is_from": "the Materials Project"}], "energy_above_that_mixture_meV_per_atom": -15}, "structure": {"cell": {"a": 5.504, "c": 15.548}, "sites": [["Tl", "3a", 0, 0, 0], ["Re", "3b", 0, 0, 0.5], ["F", "18h", 0.1588, 0.8412, 0.427]], "relaxed_in": "r²SCAN", "before_relaxation": {"source": "a calculated one from the Alexandria database", "space_group": "R-3m", "cell": {"a": 5.643, "c": 15.913}, "sites": [["Tl", "3a", 0, 0, 0], ["Re", "3b", 0, 0, 0.5], ["F", "18h", 0.1583, 0.8417, 0.4287]]}}, "notes_on_the_results": {"notes": ["The lowest orders that were compared lie within 1 meV per magnetic atom of each other, so in this method the crystal would order only below about 10 K, if at all, unless other pairs of spins couple more strongly.", "Through its 12 F, Tl shares edges with 6 Tl and 6 Re. Through its 6 F, Re shares edges with 6 Tl.", "The crystal lies 23 meV per atom above another structure of this formula, one from Alexandria in space group R-3m too but with its atoms arranged differently. That structure has a formation energy of −2.326 eV per atom and 16.6 Å³ per atom, and is listed with 8 atoms in its primitive cell. On its own mesh of k-points, that structure's gap is 0.3 eV in r²SCAN (a full calculation may find another magnetic order, and a gap that differs by about 1 eV).", "The magnetic order is undecided, since the lowest states are too close to rank with confidence.", "The gap depends on the order: in r²SCAN and on the same k-points, another state, with opposed spins and no net moment, has a gap that is 0.09 eV wider.", "The band gap is indirect, from the zone-boundary point k = (0, 0.5, 1) to Γ. Both edges of the gap belong to the majority spin. The least direct gap within one spin lies at a point near k = (0.31, 0.33, 0.37). Here k is in the reciprocal axes of the conventional cell.", "With spin–orbit coupling any gap is at most 0.03 eV.", "Without a U, the gap in r²SCAN of a compound with moments on an open d shell can be several times too narrow."]}, "run_times": {"relaxation_and_ground_state": ["The learned potential PET-MAD, first guess at the structure, which DFT may not use (8 atoms): 11 s on 4 vCPUs (AMD EPYC).", "Our DFT code, r²SCAN single point, 8 runs: from 6 s (8 atoms, 108 k-points, light settings) to 27 s (8 atoms, 400 k-points, spin-polarised) on 4 vCPUs (Intel Xeon), summing to 1.8 min.", "Our DFT code, r²SCAN single point (16 atoms, 64 k-points, spin-polarised, light settings): 6 s on 16 vCPUs (Intel Xeon).", "Our DFT code, r²SCAN relaxation, 4 runs (spin-polarised): from 6 s (8 atoms, 320 k-points, 2 steps) to 15 s (8 atoms, 400 k-points, 2 steps) on 16 vCPUs (Intel Xeon), summing to 42 s.", "Our DFT code, r²SCAN single point with band energies (8 atoms, 400 k-points, bands at 94 k-points, spin-polarised): 12 s on 16 vCPUs (Intel Xeon).", "Our DFT code, r²SCAN single point with band energies, 2 runs (8 atoms, spin-polarised): 12 s (108 k-points, bands at 14 k-points) and 25 s (400 k-points, bands at 34 k-points) on 4 vCPUs (Intel Xeon).", "Our DFT code, r²SCAN+SOC single point with band energies (8 atoms, 108 k-points, bands at 14 k-points): 21 s on 4 vCPUs (Intel Xeon).", "Together these used 28 vCPU-minutes."]}}